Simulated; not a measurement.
{"step": "Mo((CH3)3CN)2(N(CH3)2)2* → Mo((CH3)3CN)2(CH3NCH2)(N(CH3)2)* + H*", "face": "Mo(321)", "about": "Part of a network of reactions for the thermal atomic layer deposition of Mo on itself. The slab was cut from the crystal at rev-vdW-DF2's lattice (a = 3.149 Å), and is 8.2 Å thick, with its lowest 45% of atoms held. It has narrow (110) terraces, between close-packed steps. In rev-vdW-DF2's tests of this slab with Cl, CO and an adatom, a finer k-mesh than the energies' moved an energy of adsorption by up to 0.02 eV (0.9%), a wider cell (where the site was the same) by 0.010 eV (0.5%), and more held layers by 0.007 eV (0.4%), where the percentages are of those energies' mean size.", "method": "Plane-wave PAW DFT in our DFT code. rev-vdW-DF2 made the structures and vibrations, from starts that learned potentials proposed, and r²SCAN+rVV10, optB88-vdW and RPBE are single points on those structures. optB88-vdW is close kin to rev-vdW-DF2, so their agreement shows little, and RPBE has no dispersion, so it binds large fragments too weakly. A star marks what is adsorbed. Each fragment is alone in its cell on a clean face, where a film that grows is crowded and rough. Energies are electronic, with no zero-point energy unless they say so. The slab is Mo99, with its lowest 45 atoms held, in a cell of 1.67 nm² by 27.5 Å, with a dipole correction. Its k-mesh is 2×2 shifted for structures and 2×2 shifted for energies, which are extrapolated from a Gaussian smearing of 0.2 eV. Each energy had a search for lower electronic states. rev-vdW-DF2's also tested for a magnet, and the other methods have spin only where it found one. Wavenumbers are with the slab held still, so by the reduced mass the stretch of a bond to one of its atoms is too low, by up to about half where that atom is much the lighter. Reactants and products are each at their lowest found, and apart, from runs that aren't among those timed here. For a metal complex that any cycle doses, a whole silane, H2, O2, O3 and N2O, that is only among the forms in which it lands from the gas. Free molecules and solids were relaxed in rev-vdW-DF2 too, in cells and meshes of their own, and each method has one cutoff for them and the slab. Atoms count as bonded within 1.22 times the sum of their covalent radii plus 0.1 Å, and hollows of different stacking aren't told apart.", "search": "The learned potential PET-MAD began 18 scans and 40 guesses with the bonds half made, and refined the lowest, which it also tried at 24 other places. Another learned potential climbed from 32 copies of the lowest tops. A second search began from a low pose of Mo((CH3)3CN)2(N(CH3)2)2* that DFT had relaxed. DFT tried 5 of the lowest paths, and a lower one may exist. Moves between sites and conformers are taken to be faster than the step. One calculator jumped between all these structures, which is the likely cause of any warning on its trajectory's energy.", "known_errors": ["Against 15 barriers of small molecules on Ru, Rh, Ir and NiAl, derived from measurements (three are those of functionals that match molecular beams, one of them RPBE), the mean absolute error was 0.41 eV (46% of the mean size) in rev-vdW-DF2, 0.50 (55%) in r²SCAN+rVV10, 0.35 (39%) in optB88-vdW and 0.16 (18%) in RPBE. On average rev-vdW-DF2 put the 7 from the gas 0.56 eV (77%) too low, the 5 splittings on the surface 0.29 eV (31%) too low and the 3 recombinations 0.28 eV (22%) too high. In rev-vdW-DF2, 29 differences between them of over 0.2 eV (0.87 on average) were 58% off, and 86% had the right sign. So rev-vdW-DF2 missed our pass mark (0.2 eV and 25%, with differences under 50% off and 85% right in sign). RPBE met it. Trends between faces are barely tested. No measured case had a halogen, a precursor or a large ligand, or was on Mo or a silicide.", "In all 26 whole reactions that were checked against tabulated enthalpies (of metal halides, carbonyls and RuO₄), all four methods put the way from the gaseous precursor to the film too far uphill, by a mean 1.6 to 1.9 eV a molecule (47% to 57% of the mean size). Their spread doesn't show this error, and how it's shared among the steps is unknown.", "A random 162 steps were searched again on PET-MAD alone, about three times as hard and from another seed. In rev-vdW-DF2 its top was over 0.1 eV lower (about 14% of a typical barrier) in 24, and that much higher in 11. Only 10 of the lower ones were converged saddles that lead to the products, and those were at most 0.5 eV lower.", "As a test of the program alone, VASP made r²SCAN+rVV10 single points on the same structures for 1099 steps of smaller fragments without spin. Its barriers differed from our DFT code's by a mean 0.004 eV (0.6% of their mean size), and by at most 0.03."], "outcome": "The top is a saddle that was converged on DFT's forces, with a negative curvature along its mode. DFT relaxations from its two sides gave the structures before and after it. Those could stop at 0.05 eV/Å, so either may be a shelf and no true minimum.", "top_above_the_reactants_eV": {"rev-vdW-DF2": 0.54, "r²SCAN+rVV10": 0.57, "optB88-vdW": 0.64, "RPBE": 0.61, "range": "0.10 eV, 17% of their mean size (0.10 eV without RPBE)"}, "top_above_the_free_molecule_eV": {"rev-vdW-DF2": -4.43, "r²SCAN+rVV10": -5.14, "optB88-vdW": -4.33, "RPBE": -0.12, "range": "5.02 eV, 143% of their mean size (0.81 eV without RPBE)", "signs": "agree"}, "reaction_energy_eV": {"rev-vdW-DF2": -1.15, "r²SCAN+rVV10": -1.24, "optB88-vdW": -1.04, "RPBE": -1.07, "range": "0.20 eV, 18% of their mean size (0.20 eV without RPBE)", "signs": "agree"}, "rates": {"about": "By transition-state theory, at kT/h over the highest in free energy of the top and the two sides, with no tunnelling, diffusion or count of equivalent paths. Where two fragments meet, a constant is per site, and is to be multiplied by both coverages. The adsorbate's atoms vibrate harmonically on a rigid slab, with imaginary modes and those under 50 cm⁻¹ raised to that, which understates the entropy of what is loosely bound.", "°C": [200, 300, 400], "forward": {"rev-vdW-DF2_zero_point_change_to_the_top_eV": -0.15, "rev-vdW-DF2_prefactor_over_the_top_at_300_°C_per_s": "5.0e+12", "log10_rate_constant_per_s": {"rev-vdW-DF2": [8.5, 9.2, 9.8], "r²SCAN+rVV10": [8.2, 9.0, 9.6], "optB88-vdW": [7.5, 8.5, 9.1], "RPBE": [7.8, 8.7, 9.4], "range": [1.0, 0.7, 0.7], "range_without_RPBE": [1.0, 0.7, 0.7]}}, "backward": {"rev-vdW-DF2_zero_point_change_to_the_top_eV": 0.03, "rev-vdW-DF2_prefactor_over_the_top_at_300_°C_per_s": "4.2e+12", "log10_rate_constant_per_s": {"rev-vdW-DF2": [-5.8, -2.5, -0.3], "r²SCAN+rVV10": [-7.0, -3.5, -1.1], "optB88-vdW": [-5.6, -2.4, -0.1], "RPBE": [-5.6, -2.4, -0.1], "range": [1.4, 1.1, 1.0], "range_without_RPBE": [1.4, 1.1, 1.0]}}, "from_the_gas": {"about": "Of an ideal gas that is trapped at every collision, and then either leaves or takes this step, on 15 sites a nm².", "collisions_per_site_and_s_at_10_Pa": [4500.0, 4100.0, 3700.0], "log10_chance_per_collision": {"rev-vdW-DF2": [0.0, 0.0, 0.0], "r²SCAN+rVV10": [0.0, 0.0, 0.0], "optB88-vdW": [0.0, 0.0, 0.0], "RPBE": [-8.6, -9.1, -9.4], "range": [8.6, 9.1, 9.4], "range_without_RPBE": [0.0, 0.0, 0.0]}}}, "in_rev-vdW-DF2": {"apart": {"Mo((CH3)3CN)2(N(CH3)2)2*": "Mo to 5 Mo; N to 1 Mo (×4); C to 1 Mo; H to 1 Mo", "Mo((CH3)3CN)2(CH3NCH2)(N(CH3)2)*": "Mo to 5 Mo; C to 3 Mo; H to 1 Mo (×3); N to 1 Mo (×4)", "H*": "H to 2 Mo"}, "along_the_path": {"before": {"eV_against_the_top_on_the_structures_mesh": -0.54, "parting_C39–H40_Å": 1.09, "bonded": "Mo to 5 Mo; N to 1 Mo (×4); C to 1 Mo; H to 1 Mo"}, "top": {"eV_against_the_top_on_the_structures_mesh": 0.0, "parting_C39–H40_Å": 1.53, "bonded": "Mo to 5 Mo; N to 1 Mo (×4); C to 1 Mo; H to 1 Mo"}, "after": {"eV_against_the_top_on_the_structures_mesh": -0.62, "parting_C39–H40_Å": 2.51, "bonded": "Mo to 5 Mo; N to 1 Mo (×4); H to 1 Mo (×2); C to 1 Mo; H to 3 Mo"}}, "at_the_top": {"bonds_to_the_slab_Å": {"Mo1–Mo(s)": [2.76, 2.9, 2.92, 3.02, 3.12], "N15–Mo(s)": [2.0], "N29–Mo(s)": [1.94], "N34–Mo(s)": [2.21], "C39–Mo(s)": [2.28], "H40–Mo(s)": [1.82], "N43–Mo(s)": [2.16]}, "own_bonds_Å": {"C2–C6": 1.55, "C6–C7": 1.54, "C6–C11": 1.54, "Mo1–N15": 2.03, "C6–N15": 1.5, "C16–C20": 1.55, "C20–C21": 1.55, "C20–C25": 1.53, "Mo1–N29": 2.13, "C20–N29": 1.49, "Mo1–N34": 2.25, "C30–N34": 1.46, "N34–C35": 1.46, "Mo1–N43": 2.26, "C39–N43": 1.42, "N43–C44": 1.46}, "bader_charge_e": -1.77, "bader_charges_e": {"Mo1": 1.21, "C2": -0.0, "C6": 0.34, "C7": 0.02, "C11": 0.0, "N15": -1.12, "C16": -0.01, "C20": 0.35, "C21": 0.01, "C25": 0.02, "N29": -1.14, "C30": 0.3, "N34": -1.09, "C35": 0.28, "C39": 0.2, "N43": -1.1, "C44": 0.27}, "work_function_eV": {"clean": 4.46, "with_it": 3.32}, "d_band_centre_of_the_bonded_atoms_when_clean_eV": -0.19, "largest_move_of_a_slab_atom_Å": 0.38, "wavenumbers_cm-1": "970i 59 69 76 90 95 103 120 135 145 158 162 174 181 189 200 203 206 231 239 247 248 255 258 265 271 284 294 304 306 320 350 352 363 372 399 412 414 422 429 443 478 485 487 509 517 522 535 549 553 759 764 867 870 876 877 883 884 910 915 925 928 933 982 992 998 999 1003 1005 1036 1061 1075 1082 1124 1126 1137 1158 1161 1164 1177 1181 1188 1192 1299 1308 1309 1328 1334 1336 1356 1358 1361 1382 1386 1396 1406 1415 1422 1424 1426 1427 1430 1432 1438 1441 1446 1455 1461 1467 1480 1485 1655 2523 2607 2686 2729 2793 2821 2851 2884 2895 2926 2943 2947 2952 2962 2964 2969 2979 2986 2994 3002 3007 3017 3031 3041 3045 3050 3092 3097 3209", "structure_Å": "Mo1 0.00 0.00 1.29; C2 -0.39 3.86 3.11; H3 0.03 4.58 3.82; H4 -0.61 4.42 2.17; H5 -1.33 3.48 3.53; C6 0.66 2.75 2.84; C7 0.64 1.82 4.06; H8 1.39 1.02 3.99; H9 0.84 2.40 4.98; H10 -0.35 1.35 4.17; C11 1.99 3.52 2.74; H12 2.85 2.91 2.45; H13 1.91 4.33 2.00; H14 2.22 3.99 3.71; N15 0.39 1.97 1.58; C16 -2.16 -3.50 2.97; H17 -2.99 -2.95 2.51; H18 -1.89 -4.38 2.33; H19 -2.52 -3.92 3.92; C20 -0.88 -2.65 3.19; C21 0.17 -3.68 3.69; H22 1.03 -3.19 4.16; H23 -0.29 -4.33 4.45; H24 0.52 -4.31 2.86; C25 -1.08 -1.63 4.32; H26 -1.35 -2.13 5.26; H27 -0.14 -1.07 4.48; H28 -1.87 -0.90 4.09; N29 -0.47 -1.98 1.93; C30 -2.60 1.51 2.36; H31 -2.51 1.23 3.43; H32 -2.01 2.40 2.16; H33 -3.69 1.75 2.20; N34 -2.20 0.43 1.46; C35 -3.17 -0.64 1.68; H36 -3.29 -0.89 2.75; H37 -4.21 -0.29 1.40; H38 -2.90 -1.54 1.12; C39 2.54 -1.76 2.32; H40 3.17 -2.59 1.20; H41 3.46 -1.81 2.92; H42 1.76 -2.44 2.65; N43 2.10 -0.45 1.99; C44 3.18 0.51 2.20; H45 3.20 0.92 3.23; H46 3.10 1.34 1.48; H47 4.19 0.02 2.11; Mo(s) -0.17 -0.56 -1.40; Mo(s) 0.20 2.39 -0.37; Mo(s) -2.19 1.06 -0.66; Mo(s) 2.37 -1.41 0.08; Mo(s) -0.08 -2.67 0.16"}}, "notes": ["Whatever has over nine atoms other than H is in a wider cell than the rest. Each energy is taken against its own cell's clean slab."], "run_times": ["a search for a fragment's poses with the learned potential PET-MAD (146 atoms): 4,624 s on 16 vCPUs (Intel Xeon).", "a search for a step's saddles with the learned potential PET-MAD, 2 runs (146 atoms): 1,628 to 2,351 s each on 16 vCPUs (AMD EPYC 9755, Intel Xeon).", "rev-vdW-DF2 search for a saddle and its ends in our DFT code, with the learned potential PET-MAD choosing the steps, 2 runs (146 atoms): 5,727 to 9,236 s each on 16 vCPUs (AMD EPYC, AMD EPYC 9755).", "rev-vdW-DF2 relaxation of a slab in our DFT code (99 atoms): 82 s on 16 vCPUs (AMD EPYC).", "rev-vdW-DF2 single point on a slab in our DFT code, with a search for lower electronic states, 3 runs (99 to 146 atoms): 55 to 1,566 s each on 16 vCPUs (AMD EPYC, AMD EPYC 9755).", "r²SCAN+rVV10 single point on a slab in our DFT code, with a search for lower electronic states, 2 runs (99 to 146 atoms): 239 to 852 s each on 16 vCPUs (AMD EPYC, AMD EPYC 9755).", "optB88-vdW single point on a slab in our DFT code, with a search for lower electronic states, 2 runs (99 to 146 atoms): 105 to 182 s each on 16 vCPUs (AMD EPYC, AMD EPYC 9755).", "RPBE single point on a slab in our DFT code, with a search for lower electronic states, 2 runs (99 to 146 atoms): 40 to 171 s each on 16 vCPUs (AMD EPYC, AMD EPYC 9755).", "searches for saddles and their ends with a learned potential, and not DFT (146 atoms): 54 s on one shared H100.", "rev-vdW-DF2 force constants of an adsorbate by finite differences in our DFT code, 8 runs (146 atoms): 2,839 to 4,718 s each on 16 vCPUs (AMD EPYC 9755)."]}